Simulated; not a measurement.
{"formula": "MnFe(PO4)2", "space_group": "Pmn2_1", "property": "phonon spectrum", "method": {"name": "harmonic phonons by finite displacements in r²SCAN+U", "program": "The DFT code for the forces and phonopy 4.13 for the interpolation, with our own scripts for the force constants and sums", "known_error": "In our tests of r²SCAN on magnetic insulators, mostly with a U, the highest optical frequency at Γ, without any longitudinal shift, was typically 1% from the measured one and at worst 35% (17 crystals), and the entropy, which lacks the spins' part, up to 22% too low (4)."}, "notes": ["The force constants are from frozen waves at 8 distinct wavevectors, on a superlattice that is at least 9 Å across.", "The LO–TO splitting is from Born charges and ε∞ found by perturbation theory with PBEsol+U, on the crystal as relaxed in PBEsol+U, with a U of 3.5 eV on Fe and 3.9 eV on Mn, so the longitudinal modes and the highest frequency are less sure than the rest.", "The optical frequencies at Γ are without the shift of the longitudinal modes.", "The sums over the modes are given whether or not the crystal survives to each temperature, and leave out anharmonicity, thermal expansion and the spins' part.", "An instability between the calculated wavevectors could be missed, as could a weak one to a uniform strain.", "The Debye temperature is that of a Debye spectrum with the same mean frequency, and can lie far from the usual one, which rests on the sound waves.", "The dispersion's lines are in the reciprocal axes of the conventional cell, and run from Γ up to the wave that doubles the primitive cell. A point with * is interpolated, which is least sure for the lowest branches, and can make a real mode imaginary. At ζ = 0 the longitudinal modes have their shift for that direction. On a superlattice under 10 Å across, a low mode with * can be off by half or more, as one was in our test of HfVGe.", "Wavevectors q are in the reciprocal axes of the conventional cell.", "The remaining notes are on the crystal's structure and ground state.", "In our tests on oxides, the gap in r²SCAN with a U missed measured ones by 0.5 eV on average, and was about as often too wide as too narrow.", "r²SCAN+U can choose the wrong magnetic order, or give one to a crystal that really has none."], "caution": "Some of these results are doubtful; see the notes after them.", "values": {"has_imaginary_modes": null, "highest_frequency_cm-1": 1208, "optical_frequencies_at_gamma_cm-1": [41, 73, 104, 142, 146, 151, 159, 173, 173, 178, 192, 200, 201, 223, 226, 234, 235, 240, 243, 246, 260, 298, 299, 299, 314, 314, 317, 317, 338, 344, 365, 379, 381, 394, 404, 404, 433, 499, 500, 502, 506, 522, 528, 547, 551, 576, 588, 592, 598, 639, 649, 668, 680, 906, 922, 927, 949, 949, 977, 994, 995, 1016, 1029, 1053, 1065, 1075, 1091, 1112, 1204], "highest_longitudinal_frequency_at_gamma_cm-1": 1205, "frequencies_at_zone_boundary_cm-1": {"q = (0, 1/2, 0)": [3, 52, 53, 64, 82, 106, 123, 146, 156, 158, 166, 170, 194, 195, 199, 205, 210, 221, 227, 238, 241, 250, 252, 259, 282, 290, 299, 299, 314, 315, 328, 337, 364, 375, 376, 389, 401, 420, 424, 433, 501, 502, 503, 505, 528, 535, 548, 551, 582, 587, 591, 594, 643, 645, 681, 683, 907, 920, 929, 949, 953, 977, 994, 996, 1018, 1044, 1057, 1073, 1083, 1109, 1206, 1208], "q = (1/2, 0, 0)": [82, 82, 92, 92, 120, 120, 137, 137, 173, 173, 191, 191, 210, 210, 216, 216, 224, 224, 233, 233, 240, 240, 269, 269, 280, 280, 310, 310, 322, 322, 345, 345, 352, 352, 387, 387, 404, 404, 416, 416, 498, 498, 518, 518, 522, 522, 554, 554, 582, 582, 595, 595, 657, 657, 666, 666, 936, 936, 945, 945, 988, 988, 1011, 1011, 1022, 1022, 1069, 1069, 1082, 1082, 1139, 1139], "q = (0, 0, 1/2)": [83, 83, 115, 115, 129, 129, 159, 159, 161, 161, 190, 190, 194, 194, 200, 200, 221, 221, 222, 222, 234, 234, 241, 241, 280, 280, 284, 284, 310, 310, 334, 334, 337, 337, 385, 385, 421, 421, 421, 421, 505, 505, 508, 508, 537, 537, 548, 548, 571, 571, 594, 594, 661, 661, 679, 679, 913, 913, 948, 948, 950, 950, 993, 993, 1035, 1035, 1061, 1061, 1125, 1125, 1153, 1153], "q = (0, 1/2, 1/2)": [85, 85, 88, 88, 124, 124, 158, 158, 165, 165, 193, 193, 196, 196, 203, 203, 219, 219, 229, 229, 237, 237, 242, 242, 284, 284, 296, 296, 310, 310, 312, 312, 368, 368, 384, 384, 386, 386, 420, 420, 506, 506, 519, 519, 530, 530, 548, 548, 577, 577, 594, 594, 663, 663, 677, 677, 913, 913, 949, 949, 950, 950, 993, 993, 1031, 1031, 1066, 1066, 1113, 1113, 1160, 1160], "q = (1/2, 1/2, 0)": [92, 92, 110, 110, 124, 124, 131, 131, 178, 178, 180, 180, 208, 208, 219, 219, 224, 224, 230, 230, 239, 239, 260, 260, 278, 278, 302, 302, 322, 322, 339, 339, 381, 381, 389, 389, 401, 401, 412, 412, 500, 500, 516, 516, 533, 533, 545, 545, 582, 582, 591, 591, 658, 658, 666, 666, 934, 934, 945, 945, 987, 987, 1000, 1000, 1024, 1024, 1069, 1069, 1115, 1115, 1124, 1124], "q = (1/2, 0, 1/2)": [114, 114, 145, 145, 148, 148, 159, 159, 174, 174, 183, 183, 190, 190, 203, 203, 216, 216, 230, 230, 235, 235, 255, 255, 262, 262, 304, 304, 320, 320, 333, 333, 345, 345, 391, 391, 417, 417, 433, 433, 508, 508, 518, 518, 525, 525, 539, 539, 573, 573, 597, 597, 659, 659, 674, 674, 927, 927, 947, 947, 982, 982, 992, 992, 1030, 1030, 1067, 1067, 1107, 1107, 1147, 1147], "q = (1/2, 1/2, 1/2)": [115, 115, 126, 126, 148, 148, 158, 158, 173, 173, 181, 181, 191, 191, 198, 198, 218, 218, 230, 230, 239, 239, 265, 265, 270, 270, 307, 307, 319, 319, 332, 332, 365, 365, 372, 372, 410, 410, 425, 425, 510, 510, 519, 519, 528, 528, 533, 533, 581, 581, 597, 597, 659, 659, 673, 673, 926, 926, 948, 948, 982, 982, 992, 992, 1026, 1026, 1066, 1066, 1110, 1110, 1147, 1147]}, "dispersion_cm-1": {"(ζ, 0, 0)": {"ζ = 0": [0, 0, 0, 41, 73, 105, 146, 148, 151, 159, 173, 173, 178, 192, 200, 223, 223, 226, 234, 235, 239, 243, 247, 275, 298, 299, 306, 313, 314, 317, 338, 339, 344, 365, 379, 383, 394, 404, 404, 453, 499, 500, 502, 522, 528, 536, 547, 553, 576, 588, 592, 598, 639, 649, 668, 680, 916, 922, 949, 949, 977, 994, 995, 1016, 1029, 1030, 1053, 1065, 1075, 1091, 1112, 1204], "ζ = 1/4*": [40, 52, 72, 101, 103, 125, 148, 149, 151, 161, 170, 187, 189, 206, 215, 219, 227, 229, 230, 235, 237, 240, 249, 270, 282, 298, 300, 303, 321, 329, 333, 350, 351, 358, 385, 386, 395, 406, 407, 440, 498, 500, 505, 520, 521, 540, 547, 553, 578, 588, 591, 597, 645, 654, 665, 675, 924, 929, 948, 948, 985, 992, 997, 1015, 1026, 1027, 1061, 1068, 1077, 1088, 1116, 1180], "ζ = 1/2": [82, 82, 92, 92, 120, 120, 137, 137, 173, 173, 191, 191, 210, 210, 216, 216, 224, 224, 233, 233, 240, 240, 269, 269, 280, 280, 310, 310, 322, 322, 345, 345, 352, 352, 387, 387, 404, 404, 416, 416, 498, 498, 518, 518, 522, 522, 554, 554, 582, 582, 595, 595, 657, 657, 666, 666, 936, 936, 945, 945, 988, 988, 1011, 1011, 1022, 1022, 1069, 1069, 1082, 1082, 1139, 1139]}, "(0, ζ, 0)": {"ζ = 0": [0, 0, 0, 41, 73, 104, 142, 147, 151, 159, 173, 173, 178, 192, 200, 201, 224, 226, 235, 236, 239, 243, 246, 260, 298, 299, 299, 313, 314, 317, 317, 338, 344, 379, 381, 390, 404, 404, 423, 433, 499, 500, 502, 506, 522, 542, 547, 551, 576, 588, 592, 598, 639, 649, 679, 683, 906, 922, 927, 949, 952, 977, 994, 997, 1016, 1046, 1053, 1075, 1080, 1112, 1199, 1204], "ζ = 1/4*": [5, 30, 50, 50, 76, 95, 144, 148, 155, 156, 169, 172, 178, 196, 200, 202, 222, 224, 227, 236, 240, 245, 251, 260, 289, 299, 299, 300, 313, 316, 328, 334, 354, 376, 383, 385, 403, 414, 424, 433, 500, 501, 503, 506, 524, 539, 547, 551, 579, 589, 591, 596, 640, 647, 680, 683, 906, 921, 928, 949, 953, 977, 994, 997, 1017, 1045, 1055, 1074, 1082, 1110, 1203, 1206], "ζ = 1/2": [3, 52, 53, 64, 82, 106, 123, 146, 156, 158, 166, 170, 194, 195, 199, 205, 210, 221, 227, 238, 241, 250, 252, 259, 282, 290, 299, 299, 314, 315, 328, 337, 364, 375, 376, 389, 401, 420, 424, 433, 501, 502, 503, 505, 528, 535, 548, 551, 582, 587, 591, 594, 643, 645, 681, 683, 907, 920, 929, 949, 953, 977, 994, 996, 1018, 1044, 1057, 1073, 1083, 1109, 1206, 1208]}, "(0, 0, ζ)": {"ζ = 0": [0, 0, 0, 41, 73, 104, 142, 146, 151, 162, 173, 173, 185, 192, 200, 201, 223, 234, 234, 235, 243, 246, 259, 260, 299, 299, 300, 313, 314, 317, 317, 339, 344, 365, 379, 381, 394, 404, 422, 433, 500, 501, 502, 506, 528, 536, 547, 551, 581, 591, 592, 598, 649, 661, 668, 680, 906, 922, 927, 949, 951, 977, 994, 995, 1029, 1034, 1053, 1065, 1091, 1112, 1147, 1205], "ζ = 1/4*": [50, 54, 72, 87, 112, 128, 146, 148, 161, 167, 169, 183, 190, 191, 201, 201, 222, 225, 233, 234, 240, 241, 247, 250, 285, 291, 291, 297, 310, 316, 327, 337, 341, 350, 383, 384, 410, 412, 421, 427, 502, 506, 506, 507, 531, 539, 547, 551, 575, 577, 592, 595, 647, 670, 672, 683, 908, 919, 933, 948, 950, 968, 993, 993, 1031, 1037, 1056, 1064, 1102, 1127, 1144, 1182], "ζ = 1/2": [83, 83, 115, 115, 129, 129, 159, 159, 161, 161, 190, 190, 194, 194, 200, 200, 221, 221, 222, 222, 234, 234, 241, 241, 280, 280, 284, 284, 310, 310, 334, 334, 337, 337, 385, 385, 421, 421, 421, 421, 505, 505, 508, 508, 537, 537, 548, 548, 571, 571, 594, 594, 661, 661, 679, 679, 913, 913, 948, 948, 950, 950, 993, 993, 1035, 1035, 1061, 1061, 1125, 1125, 1153, 1153]}}, "density_of_states": {"bin_width_cm-1": 100, "percent_of_modes": [3, 16, 19, 13, 6, 16, 6, 0, 0, 11, 6, 5, 0]}, "mean_frequency_cm-1": 493, "mean_frequency_by_element_cm-1": {"Mn": 264, "Fe": 244, "P": 632, "O": 518}, "debye_temperature_of_the_mean_frequency_K": 946, "widest_gap_cm-1": 218, "branch_groups": [{"branches": 40, "range_cm-1": [0, 453], "kinetic_energy_percent": {"O": 62, "Fe": 14, "Mn": 14, "P": 11}}, {"branches": 8, "range_cm-1": [497, 555], "kinetic_energy_percent": {"O": 83, "P": 14}}, {"branches": 4, "range_cm-1": [570, 598], "kinetic_energy_percent": {"O": 67, "P": 25}}, {"branches": 4, "range_cm-1": [639, 688], "kinetic_energy_percent": {"O": 70, "P": 22}}, {"branches": 10, "range_cm-1": [906, 1046], "kinetic_energy_percent": {"O": 73, "P": 26}}, {"branches": 6, "range_cm-1": [1053, 1208], "kinetic_energy_percent": {"O": 64, "P": 35}}], "zero_point_energy_meV_per_atom": 91.7, "vibrational_free_energy_meV_per_atom": {"50 K": 92, "100 K": 91, "200 K": 84, "298 K": 71, "600 K": 1, "1000 K": -143}, "vibrational_entropy_J_per_K_mol_atoms": {"50 K": 0.7, "100 K": 3.3, "200 K": 9.6, "298 K": 15.3, "600 K": 28.6, "1000 K": 40.2}, "isochoric_heat_capacity_J_per_K_mol_atoms": {"50 K": 1.8, "100 K": 6.0, "200 K": 12.3, "298 K": 16.2, "600 K": 21.6, "1000 K": 23.6}, "isochoric_specific_heat_at_298_K_J_per_g_K": 0.646, "mean_on_site_force_constant_N_per_m": {"Mn": 304, "Fe": 256, "P": 969, "O": 347}, "rms_displacement_along_one_axis_at_298_K_Å": null, "rms_displacement_along_one_axis_at_0_K_Å": null, "rms_displacement_by_axis_at_298_K_Å": null}, "structure": {"cell": {"a": 5.898, "b": 9.765, "c": 4.81}, "sites": [["Mn", "2a", 0, 0.0354, 0], ["Fe", "2a", 0, 0.5249, 0.377], ["P", "2a", 0, 0.3446, 0.8255], ["P", "2a", 0, 0.8487, 0.5205], ["O", "2a", 0, 0.1914, 0.7655], ["O", "2a", 0, 0.3688, 0.136], ["O", "2a", 0, 0.6951, 0.5708], ["O", "2a", 0, 0.8735, 0.2061], ["O", "4b", 0.2021, 0.4189, 0.6777], ["O", "4b", 0.2035, 0.9185, 0.6665]], "relaxed_in": "r²SCAN+U (U = 1.7 eV on Mn and 2.5 eV on Fe)", "starting_structure": "a calculated one from the Alexandria database"}, "ground_state": {"method": "r²SCAN+U", "program": "dft", "energy_above_hull_meV_per_atom": 11, "magnetic_order": "antiferromagnetic"}, "notes_on_the_results": {"notes": ["The mode of 3 cm⁻¹ at q = (0, 1/2, 0) is within the calculation's noise of zero, and so might be imaginary.", "The zone's boundary is listed only where a wave doubles the cell. The softest mode there has 58% of its kinetic energy on O, 20% on P, 11% on Mn and 11% on Fe, and moves the atoms mostly along a. O moves furthest.", "A mode at Γ or on the zone's boundary is too soft, beside the calculation's noise, to be sure of its frequency or that it's real, so the displacements are unsettled and may be far off, and the sums at 50 to 200 K are less sure than the rest.", "The forces are those of its calculated antiferromagnetic order at 0 K."]}, "run_times": {"this_property": ["r²SCAN+U single point, 183 runs (spin-polarised): from 20 s (24 atoms, 96 k-points) to 3.9 min (48 atoms, 48 k-points) on 16 vCPUs, summing to 3.5 h.", "PBEsol+U single point, 4 runs (24 atoms, spin-polarised): from 14 s to 36 s (both of those: 16 k-points, light settings) on 4 vCPUs, summing to 1.7 min.", "PBEsol+U single point (24 atoms, 144 k-points, spin-polarised): 27 s on 16 vCPUs (AMD EPYC).", "PBEsol+U search for the lowest filling of the orbitals, 2 runs (24 atoms, 12 k-points, spin-polarised, light settings): 16 to 25 s each on 4 vCPUs.", "PBEsol+U relaxation (24 atoms, 36 k-points, spin-polarised, 7 steps): 17 s on 16 vCPUs (AMD EPYC).", "PBEsol+U single point with band energies, 3 runs (24 atoms, 144 k-points, spin-polarised): from 24 s (bands at 10 k-points) to 50 s (bands at 96 k-points) on 16 vCPUs (AMD EPYC), summing to 1.7 min.", "PBEsol+U DFPT permittivity and Born charges with their ground state (24 atoms, 80 k-points, further k-points of its own for the field's response, spin-polarised): 5.2 min on 16 vCPUs (Intel Xeon).", "phonopy, phonon spectrum and thermal properties from given force constants (24 atoms): 4 s on 4 vCPUs (AMD EPYC).", "phonopy, phonon density of states from given force constants (24 atoms): 2 s on 4 vCPUs (AMD EPYC).", "phonopy, phonon dispersion from given force constants (24 atoms): 2 s on 4 vCPUs (AMD EPYC).", "Together these used 59 vCPU-hours."]}}